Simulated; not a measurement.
{"formula": "InGaO3", "space_group": "P6_3/mmc", "property": "the gap in a hybrid whose exact exchange follows the crystal's screening at every distance", "method": {"name": "a range-separated dielectric-dependent hybrid, starting from the crystal as relaxed in r²SCAN", "program": "dft", "run_in": "DD-RSH-CAM with spin–orbit coupling", "in_general": "DD-RSH-CAM (Chen et al., 2018, Phys. Rev. Materials 2, 073803) has full exact exchange at short range, and at long range a share 1/ε∞, by r²SCAN. Elements beyond Ni bring spin–orbit coupling, except beside some lanthanides. Zero-point motion is omitted. On 37 semiconductors without O or Cu, at measured cells, its mean error was 0.16 eV, and plain HSE06's 0.22. Many oxides' gaps are 0.5 to 1 eV too wide. The DFT code gives the permittivity, the screening and the levels. Our own scripts fit the range, and find the band edges, taking levels between the k-mesh's points from a like hybrid of shorter range."}, "notes": ["The DFT code calculated the crystal as relaxed in r²SCAN, with no atom moved, and made its orbitals self-consistent in the dielectric-dependent hybrid DD-RSH-CAM. Here its share of exact exchange falls from 100% at short range to 24.4% at long range, and the rest is PBE's. The share is half way down when two electrons are 0.33 Å apart."], "values": {"band_gap_by_DD-RSH-CAM_in_eV": 4.48, "excess_of_the_least_direct_gap_over_the_band_gap_by_DD-RSH-CAM_in_eV": 0.21, "electronic_permittivity_by_r²SCAN": 4.09, "inverse_range_of_the_screening_in_Å⁻¹": 1.44}, "structure": {"cell": {"a": 3.321, "c": 12.045}, "sites": [["In", "2a", 0, 0, 0], ["Ga", "2c", "1/3", "2/3", 0.25], ["O", "2b", 0, 0, 0.25], ["O", "4f", "1/3", "2/3", 0.0875]], "relaxed_in": "r²SCAN", "starting_structure": "a measured one from the Crystallography Open Database"}, "notes_on_the_results": {"notes": ["The share at long range is the inverse of the electronic permittivity, which by perturbation theory in r²SCAN is 4.09, the mean of the principal values 4.05, 4.11 and 4.11.", "The inverse range, μ = 1.44 Å⁻¹, is fitted to the screening, as calculated at 486 wavevectors in the random-phase approximation on r²SCAN's bands.", "Band gap in DD-RSH-CAM, with spin–orbit coupling: 4.48 eV, indirect, from a point near k = (0.25, 0, 0) to Γ. The least direct gap is 4.70 eV, at Γ. Without the coupling the band gap is 4.49 eV. Here k is in the reciprocal axes of the conventional cell."]}, "run_times": {"this_calculation": ["r²SCAN DFPT permittivity and Born charges with their ground state (10 atoms, 192 k-points, 192-point k-mesh for the density and further k-points of its own for the field's response): 15 s on 16 vCPUs (AMD EPYC).", "RPA@r²SCAN dielectric matrix at one q-point with its ground state (10 atoms, 9 k-points, 1,033 empty bands, 150 eV screening cutoff): 6 s on 16 vCPUs (AMD EPYC).", "DD-RSH-CAM single point (10 atoms, 98 k-points): 25 s on 16 vCPUs (AMD EPYC).", "DD-RSH-CAM's screened stand-in single point with band energies (10 atoms, 98 k-points, bands at 5 k-points): 49 s on 16 vCPUs (AMD EPYC).", "r²SCAN+SOC single point with band energies (10 atoms, 72 k-points, with a search for the band edges over many further k-points): 6 s on 16 vCPUs (AMD EPYC).", "DD-RSH-CAM+SOC single point (10 atoms, 98 k-points): 83 s on 16 vCPUs (AMD EPYC).", "DD-RSH-CAM's screened stand-in+SOC single point with band energies (10 atoms, 98 k-points, bands at 1 k-point): 78 s on 16 vCPUs (AMD EPYC).", "Together these used 70 vCPU-minutes."]}}